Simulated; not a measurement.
{"formula": "K2NdTmS4", "space_group": "P2/m", "property": "band gap", "method": {"name": "HSE06, without phonons or spin–orbit coupling", "program": "our DFT code", "known_error": "In our tests on six semiconductors with 4f electrons in the core, HSE06's gap was narrower than the measured one, mostly an edge of absorption, by 0.35 eV on average and by up to 0.6."}, "notes": ["Real 4f levels can lie within the gap, and absorb light below it.", "Coordinates of k are in the reciprocal axes of the conventional cell.", "The remaining notes are on the crystal's structure and ground state.", "Nd and Tm are calculated as trivalent, with their 4f electrons held in the core, so those moments and levels are left out. Their PAW files are pslibrary's, regenerated with an added f projector that was set by agreement with VASP.", "Tm's empty 4f level may really lie below the conduction band, and narrow the gap."], "values": {"band_gap_eV": 3.13, "gap_type": "direct", "valence_top_at": "Γ", "conduction_bottom_at": "Γ", "least_direct_gap_eV": 3.13}, "structure": {"cell": {"a": 7.048, "b": 4.064, "c": 7.644, "beta": 107.87}, "sites": [["K", "1a", 0, 0, 0], ["K", "1e", 0.5, 0.5, 0], ["Nd", "1f", 0, 0.5, 0.5], ["Tm", "1g", 0.5, 0, 0.5], ["S", "2m", 0.2476, 0, 0.7084], ["S", "2n", 0.2761, 0.5, 0.2966]], "relaxed_in": "r²SCAN+rVV10", "starting_structure": "a calculated one from the Alexandria database"}, "ground_state": {"method": "r²SCAN+rVV10", "program": "our DFT code", "energy_above_hull_meV_per_atom": 11, "band_gap_eV": 2.54, "magnetic_order_without_4f_moments": "none"}, "notes_on_the_results": {"notes": ["The conduction bands are as low at the zone-boundary point k = (0.5, 0.5, −0.5), to within 0.01 eV."]}, "run_times": {"this_property": ["Our DFT code, HSE06 single point with band energies (8 atoms, 50 k-points, bands at 5 k-points): 90 s on 16 vCPUs (Intel Xeon)."]}}